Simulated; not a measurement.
{"guest": "S", "face": "CoAl(110)", "about": "S on the face and between the atoms under it. That bears on whether it gathers at the face of a growing film of CoAl, or is buried in it. The face was cut from the crystal with a = 2.84 Å, with Al and Co outermost. It's the face that NiAl and RhAl have lowest in rev-vdW-DF2, and its surface energy is 5% above that of CoAl's own lowest, (210), at the middle of the film's range of chemical potentials. In r²SCAN+rVV10 a thinner clean slab has a lower magnetic state, which isn't used.", "coverage": "1 S atom in the cell, or 1.5 on each nm²", "method": "Plane-wave PAW DFT in VASP 6.6.1, with its usual datasets at 450 eV. rev-vdW-DF2 made the structures, from the proposals of the learned potential PET-MAD. RPBE, BEEF-vdW and r²SCAN+rVV10 are single points on those, with all lengths scaled to each one's own lattice. The face is an ideal one, in a small cell with no other defect, and energies are electronic unless they say otherwise. The slab is Al36Co36, 10.1 Å thick with its lowest 24 atoms held, in a cell of 0.68 nm² by 23.5 Å. Its k-mesh is 3×3 for structures and 4×4 shifted for energies, which are extrapolated from a Gaussian smearing of 0.2 eV, and have a dipole correction. The slab's runs have no spin, and each state was tested for a magnet from one start in rev-vdW-DF2. Against rev-vdW-DF2's, lengths are +1.3% in RPBE, +0.7% in BEEF-vdW, -0.7% in r²SCAN+rVV10. A depth is measured from the surface that a ball of radius 4 Å traces as it rolls over the film's nuclei. An atom is on the face where that is negative, shallow down to 2.15 Å, and deep from there to 4.3 Å.", "search": "PET-MAD relaxed 114 starts of the atom, on the face and under it, and found 8 minima that leave the other atoms on their sites. DFT relaxed the lowest few of each zone, and also started in up to three shallow holes where PET-MAD has no minimum. A zone's state is the lowest that ended there. Any structure in which whole planes of the film had slid was set aside, even if lower, since these values are for the unfaulted film. PET-MAD then tried 63 bands between near minima, and 48 pushes of the atom. A top is the highest saddle that DFT converged on the lowest route that was found between two states, and was followed down on both sides. A route may begin at any site on the face whose depth is less than −0.8 Å, since moves along the face are taken to be easier. A lower state or route may exist, and a hop this near the face needn't have the bulk's barrier. Last, as a test, each buried state with a film atom over 0.6 Å off its clean site was shaken at random, by about 0.08 Å an atom, and relaxed again. One such shake can miss an unstable state.", "known_errors": ["Our check against measurements, mostly quoted ones, had only lone atoms in pure metals, with no halogen and only two on a lattice site. It added the interstitials' zero-point energies. For the deepest H's energy against the enthalpy of solution in the bulk, in 14 cases (H), rev-vdW-DF2 was off by a mean 0.11 eV (24% of their mean size), and by 21% in the changes between them, which met our mark. The first figure is 42% in RPBE, 52% in BEEF-vdW and 23% in r²SCAN+rVV10. For the face's state against the deepest, beside the enthalpy of segregation, in 15 cases (C, S, Si and H), rev-vdW-DF2 was off by a mean 0.29 eV (23% of their mean size), and by 56% in the changes between them, which missed our mark. The first figure is 25% in RPBE, 25% in BEEF-vdW and 30% in r²SCAN+rVV10. Those on a lattice site were off by 0.70 eV (50%) and 0.75 eV (79%), against measurements that we had marked beforehand as weak.", "For the barriers against measured ones, most of which are of diffusion in the bulk and were set beside the inner hop's, in 15 cases (C, H, N and O), rev-vdW-DF2 was off by a mean 0.24 eV (18% of their mean size), and by 34% in the changes between them, which missed our mark. The first figure is 17% in RPBE, 19% in BEEF-vdW and 19% in r²SCAN+rVV10.", "In random samples, the differences between a case's states and tops moved by a mean 0.01 eV (1% of their mean size) and at most 0.10 eV, in 174 cases, with two more k-points each way in rev-vdW-DF2. Lone atoms' formation energies then moved by a mean 0.01 eV (1% of their mean size) and at most 0.14 eV, in 171 cases. The Bader charges' grid wasn't tested.", "Our DFT code, a second code with its own datasets, differed on the energies between states and tops by a mean 0.02 eV (1% of their mean size) and at most 0.14 eV, in 122 cases, and in r²SCAN+rVV10 by a mean 0.02 eV (1% of their mean size) and at most 0.15 eV, in 122 cases. It didn't repeat the formation energies.", "On lattice sites, a larger slab moved those differences in rev-vdW-DF2 by a mean 0.11 eV (13% of their mean size) and at most 0.53 eV, in 18 cases, and the formation energies by a mean 0.09 eV (5% of their mean size) and at most 0.59 eV, in 20 cases.", "Between the atoms, a larger slab moved those differences in rev-vdW-DF2 by a mean 0.08 eV (4% of their mean size) and at most 0.37 eV, in 9 cases, and the formation energies by a mean 0.05 eV (4% of their mean size) and at most 0.20 eV, in 9 cases.", "With three times the starts, on the same potential, 1 of 119 states and 1 of 15 tops were new or over 0.05 eV lower."], "barriers": {"from the face to the deep state": "None is given, as the deep state fell when shaken."}, "doubts": ["Some of these results are doubtful; see the notes after them."], "notes_on_the_results": {"doubts": ["The deep state is 0.07 eV lower with spin in rev-vdW-DF2, with a moment of 3.8 μB. Every method's energy includes that gain, and the structure wasn't relaxed with it.", "The deep state isn't the lowest that was found. A structure with one of the film's atoms moved by over 1.5 Å lies 0.98 eV lower, in rev-vdW-DF2 on the structures' mesh, and such structures weren't sought for themselves."]}, "run_times": ["rev-vdW-DF2 single points on a crystal at several volumes in VASP (2 atoms): 338 s on 16 vCPUs (AMD EPYC).", "RPBE single points on a crystal at several volumes in VASP (2 atoms): 24 s on 16 vCPUs (AMD EPYC).", "BEEF-vdW single points on a crystal at several volumes in VASP (2 atoms): 388 s on 16 vCPUs (AMD EPYC).", "r²SCAN+rVV10 single points on a crystal at several volumes in VASP (2 atoms): 83 s on 16 vCPUs (AMD EPYC).", "a search with the learned potential PET-MAD, 5 runs (72 to 73 atoms): 34 to 4,318 s each on 16 vCPUs (AMD EPYC, Intel Xeon).", "rev-vdW-DF2 relaxation of a slab in VASP, with the learned potential PET-MAD choosing the steps, 16 runs (72 to 73 atoms): 482 to 3,794 s each on 16 vCPUs (AMD EPYC, Intel Xeon).", "rev-vdW-DF2 single point on a slab in VASP, with Bader's charges by critic2, 4 runs (72 to 73 atoms): 483 to 814 s each on 16 vCPUs (AMD EPYC).", "RPBE, BEEF-vdW and r²SCAN+rVV10 single points on a slab in VASP, 4 runs (72 to 73 atoms): 2,775 to 4,932 s each on 16 vCPUs (AMD EPYC, Intel Xeon).", "rev-vdW-DF2 test for spin in VASP (72 atoms): 4,205 s on 16 vCPUs (Intel Xeon).", "rev-vdW-DF2 test for spin, force constants of a guest, and single point without it in VASP, 3 runs (73 atoms): 3,499 to 14,511 s each on 16 vCPUs (AMD EPYC, Intel Xeon).", "rev-vdW-DF2 search for a saddle in VASP, with the learned potential PET-MAD choosing the steps, 3 runs (73 atoms): 1,378 to 1,469 s each on 16 vCPUs (AMD EPYC).", "rev-vdW-DF2 relaxations from a saddle's two sides in VASP, with the learned potential PET-MAD choosing the steps (73 atoms): 5,881 s on 16 vCPUs (AMD EPYC).", "rev-vdW-DF2 relaxation of a molecule, and its single points in four functionals, in VASP, 2 runs (2 to 3 atoms): 132 to 206 s each on 16 vCPUs (AMD EPYC)."]}